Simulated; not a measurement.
{"formula": "LiEuAsS3", "space_group": "P2_1/c", "property": "electronic permittivity and Born charges", "method": {"name": "HSE06 perturbation theory, with the ions held, on the structure from r²SCAN, in its magnetic order", "program": "our DFT code", "known_error": "In our tests of HSE06 on 15 magnetic insulators, beside four in which it gave no value or didn't finish, the electronic permittivity was typically 6% from the measured one, and no crystal's mean error was much over 10%, except in two compounds of Eu, whose values were 20 and 51% too high."}, "notes": ["HSE06, or a U, can also open a gap in a crystal that is really a metal, and an insulator's response then doesn't apply to it.", "The indices and the reflectance, at normal incidence, hold well below the gap and above the vibrations, and the polarisability is by Clausius and Mossotti's relation. A single permittivity is a mean over directions, and the single index and the reflectance follow from the mean electronic permittivity. The principal indices are listed lowest first, and the birefringence is their spread.", "Tensors have x along a and y in the plane of a and b, and a Born tensor is that of the atom at its site's listed position, with a row for each direction of the field. An element's sites are numbered in the structure's order.", "The structure's stability wasn't tested in HSE06.", "The remaining notes are on the crystal's structure and ground state.", "r²SCAN can make the volume of a compound of divalent Eu 5% too small.", "r²SCAN can choose the wrong magnetic order in a metal."], "caution": "Some of these results are doubtful; see the notes after them.", "values": {"electronic_permittivity": 5.92, "refractive_index": 2.43, "principal_refractive_indices": [2.316, 2.429, 2.55], "birefringence": 0.234, "reflectance_below_the_gap": 0.174, "electronic_polarisability_Å3_per_formula_unit": 19.3, "electronic_permittivity_tensor": [[6.23, 0, 0.48], [0, 5.9, 0], [0.48, 0, 5.63]], "born_charges_e": [{"site": "Li", "mean": 1.26, "tensor": [[1.2, -0.06, -0.07], [-0.06, 1.52, -0.03], [-0.01, -0.02, 1.07]]}, {"site": "Eu", "mean": 2.48, "tensor": [[2.58, -0.22, 0.08], [0.04, 2.19, -0.11], [-0.01, -0.11, 2.67]]}, {"site": "As", "mean": 2.04, "tensor": [[1.98, -0.06, 0.77], [-0.15, 2.45, 0.24], [0.76, 0.1, 1.7]]}, {"site": "S1", "mean": -1.98, "tensor": [[-2.89, 0.09, -0.29], [0.12, -1.58, 0.13], [-0.58, 0.05, -1.46]]}, {"site": "S2", "mean": -1.84, "tensor": [[-1.27, 0.4, -0.29], [0.17, -2.21, 0.39], [-0.09, 0.41, -2.05]]}, {"site": "S3", "mean": -1.96, "tensor": [[-1.6, 0.07, -0.2], [-0.07, -2.37, 0.92], [-0.06, 0.52, -1.92]]}]}, "structure": {"cell": {"a": 5.705, "b": 13.14, "c": 7.166, "beta": 104.78}, "sites": [["Li", "4e", 0.2113, 0.2069, 0.4304], ["Eu", "4e", 0.1718, 0.5803, 0.7657], ["As", "4e", 0.3766, 0.5966, 0.3346], ["S", "4e", 0.2149, 0.1275, 0.116], ["S", "4e", 0.2428, 0.7148, 0.106], ["S", "4e", 0.3019, 0.045, 0.6433]], "relaxed_in": "r²SCAN", "starting_structure": "a measured one from the Crystallography Open Database"}, "ground_state": {"method": "r²SCAN", "program": "our DFT code", "energy_above_hull_meV_per_atom": 25, "magnetic_order": "ferromagnetic", "kind_of_order_is_decided_in_this_method": false}, "notes_on_the_results": {"notes": ["The crystal has no gap in r²SCAN, and a separate run found one of 1.22 eV in HSE06. With divalent europium this gap depends on the code: VASP's is usually about 0.3 eV narrower than our DFT code's.", "Where the gap without exact exchange is narrow or closed, as it is here, HSE06's electronic permittivity can be far off.", "The remaining notes are on the crystal's structure and ground state.", "The magnetic order is undecided, since the lowest states are too close to rank with confidence.", "r²SCAN puts europium's filled 4f states too high, which often closes a gap, and then makes its magnetic order unreliable. In that functional the crystal's electrons nearly fill whole bands, so the real one may well be a semiconductor."]}, "run_times": {"this_property": ["Our DFT code, HSE06 single point (24 atoms, 18 k-points, spin-polarised): 1.9 min on 16 vCPUs (Intel Xeon).", "Our DFT code, HSE06 DFPT permittivity and Born charges with their ground state (24 atoms, 18 k-points, further k-points of its own for the field's response, spin-polarised): 41 min on 32 vCPUs (Intel Xeon).", "Together these used 23 vCPU-hours."]}}